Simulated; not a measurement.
{"material": "amorphous SiO₂/largely crystalline HfO₂ with an oxide layer of 75% Li and 25% W", "family": "dipole layers between amorphous silica and largely crystalline hafnia", "design": {"dopant": "Li", "codopant": "W", "share": 25}, "added_cations_1e14_per_cm2": {"Li": 5.44, "W": 1.81}, "method": "Learned potentials made this structure. NEP89 quenched the two films, and PET-MAD relaxed them, and then, with every mass set to 25 u, melted the middle of the stack at 5000 K, held it at 3200 K for 4.5 ps, cooled it to 1400 K in 9 ps and then to 100 K, and relaxed it. r²SCAN at 500 eV (PAW, Γ point, dipole correction) then relaxed it for up to 12 steps, towards 0.12 eV/Å. Atoms tagged 0 stayed where the potentials put them, and those tagged 2 moved as one body. The undoped stacks' and crystalline oxides' values were calculated beforehand in the DFT code, with the same PAW files. A threshold shift is the vacuum step of a blank, which is the same stack with a layer of HfO₂, less this stack's.", "check_against_measurements": "This method missed its check: for six elements, differences between mean shifts were 0.32 V off, where 0.25 was allowed and predicting no change gives 0.44. That supports a large change's direction, and not its size. The other quantities are unchecked. No measured shift was compared for Li. No measured shift was compared for W.", "limits": "There is no silicon channel, gate metal or fixed charge, and the layer was put at the interface by hand. The potentials have no explicit long-range electrostatics. PET-MAD's energies favour large dipoles more than r²SCAN's do, so it probably exaggerates differences between layers. The slab's free faces can set its gap. The melt's height is fixed by an assumed volume for each oxide, which the added thickness mostly repeats.", "note": "This is one small glass. Its step scatters from glass to glass by 0.6 to 1.2 V, depending on the layer, so only the mean of many is a prediction. A state's shares are as the DFT code divides it among the atoms, and another division would give other shares.", "zero_of_the_shifts": "The blank only adds HfO₂ to HfO₂, which should shift nothing, yet its vacuum step lies 0.26 ± 0.05 V from that of the stack with no layer, for an unknown cause. So the zero of these shifts is unsure by about that much, and those from the blank were mostly more negative than the measured ones.", "threshold_shift_of_all_cells_V": {"mean": -0.741, "standard_error": 0.079, "cells": 127, "mean_from_the_stack_with_no_layer": -0.474}, "r2SCAN": {"vacuum_step_hafnia_less_silica_eV": 0.593, "slab_gap_eV": 3.399, "highest_filled_state_shares": {"Si": 0.0, "O": 0.96, "Hf": 0.04, "Li": 0.0, "W": 0.0}, "lowest_empty_state_shares": {"Si": 0.01, "O": 0.41, "Hf": 0.01, "Li": 0.03, "W": 0.54}, "threshold_shift_V": -2.735, "largest_force_left_eV_per_angstrom": 1.55, "dopants": {"Li": {"effective_coordination_number": 2.72, "oxygen_bond_angstrom": 1.921, "share_of_its_oxygens_on_Si": 0.53, "share_of_its_oxygens_on_Hf": 0.4}, "W": {"effective_coordination_number": 4.16, "oxygen_bond_angstrom": 1.81, "share_of_its_oxygens_on_Si": 0.33, "share_of_its_oxygens_on_Hf": 0.22}}, "Si_O_Si_bridges": 41, "oxygens_on_one_Si": 13, "O_O_bonds": 0}, "structure_from_the_learned_potentials": {"cell_angstrom": [10.5, 10.5, 28.0], "elements": "Si Si O O O Si O Si Si O O Si O O Si O O O O O O Si O O Si Si Si Si O O O Si O O O O Si O Si O O O O O Si O O O Si O O Si O Si O O Si O O O Si O Si O O O O O Si O Si O Hf O Hf O O O O O O O O O Hf Hf Hf Hf O O O O O O O Hf Hf Hf O O O O O Hf Hf O O O O Hf O Hf O O O Hf O Hf Hf O Hf O O Hf O O O O Hf Hf Hf O Hf O O O O O Hf O Hf O O O O Li O O O Li Li Li O Li Li O O O O W W", "tags": "11010011101110000100101101000010011000100000001101111100010111110011101111111111112121212122211211222122222122221212212212121221212111212111122211111111111111111", "positions_angstrom": [[1.386, 3.045, 15.474], [5.733, 7.549, 9.462], [6.332, 1.3, 5.105], [5.2, 3.913, 13.34], [5.314, 8.679, 8.313], [4.929, 1.329, 5.959], [7.221, 2.372, 12.636], [8.213, 5.296, 9.85], [1.133, 10.481, 14.658], [9.841, 3.925, 6.833], [9.064, 2.319, 10.745], [8.305, 1.461, 11.893], [2.964, 2.689, 10.358], [1.359, 10.039, 5.352], [8.41, 9.022, 7.3], [3.289, 8.158, 5.532], [5.456, 6.79, 6.329], [7.261, 5.383, 11.066], [3.045, 9.826, 7.545], [9.927, 9.384, 6.871], [4.499, 6.628, 9.918], [8.284, 3.799, 7.294], [2.689, 4.468, 12.527], [0.956, 9.948, 13.129], [10.483, 0.13, 5.997], [1.43, 10.21, 11.589], [7.74, 1.018, 5.88], [6.879, 6.454, 7.023], [4.402, 2.863, 6.039], [0.426, 1.409, 6.867], [0.217, 4.091, 14.982], [3.821, 6.833, 6.312], [3.861, 0.31, 5.269], [5.115, 1.934, 11.388], [8.892, 2.226, 15.507], [8.003, 7.577, 6.695], [0.567, 2.962, 7.259], [3.082, 6.84, 7.79], [0.128, 2.368, 10.351], [7.867, 2.301, 6.866], [8.279, 9.181, 8.892], [9.19, 0.723, 5.126], [6.716, 6.516, 8.642], [3.444, 5.372, 5.685], [4.472, 10.071, 8.318], [1.948, 3.514, 6.684], [9.736, 7.864, 14.426], [4.074, 0.195, 9.72], [2.856, 9.693, 5.915], [0.645, 0.856, 10.65], [9.447, 6.201, 9.557], [3.452, 5.783, 9.001], [8.959, 8.388, 11.478], [8.946, 0.878, 14.695], [8.104, 3.951, 8.886], [0.556, 2.949, 8.877], [3.469, 4.04, 6.635], [1.36, 8.899, 10.677], [7.447, 10.14, 6.662], [9.307, 1.021, 13.103], [5.604, 2.455, 12.855], [2.861, 0.472, 11.867], [2.278, 3.994, 11.073], [0.737, 3.513, 11.339], [3.98, 4.497, 8.14], [5.157, 0.792, 7.493], [2.317, 5.245, 10.001], [6.487, 8.361, 10.615], [3.751, 1.338, 10.848], [7.414, 4.981, 6.598], [7.902, 9.175, 10.498], [7.72, 0.148, 11.103], [7.804, 6.745, 18.695], [4.52, 6.473, 13.176], [7.726, 1.683, 18.73], [4.795, 5.472, 15.57], [5.344, 9.197, 15.706], [5.927, 2.441, 19.346], [2.26, 6.262, 14.578], [2.822, 3.679, 15.197], [7.625, 4.937, 15.66], [9.485, 2.711, 19.281], [2.437, 9.554, 22.886], [6.071, 7.932, 19.309], [2.435, 2.87, 21.36], [9.656, 9.194, 17.407], [5.934, 8.119, 21.366], [5.711, 9.032, 17.665], [4.185, 6.715, 20.88], [6.622, 0.326, 17.612], [9.437, 9.55, 22.891], [7.685, 9.237, 21.073], [2.434, 1.494, 22.833], [9.534, 8.02, 19.194], [5.144, 2.268, 16.547], [4.187, 0.204, 22.458], [2.536, 9.041, 17.46], [9.144, 4.037, 16.368], [2.436, 6.744, 22.836], [0.686, 9.237, 21.07], [0.688, 6.716, 20.879], [7.618, 3.224, 17.514], [0.685, 3.987, 21.068], [5.935, 2.871, 21.361], [7.686, 0.203, 22.459], [2.433, 4.302, 22.887], [7.684, 6.717, 20.88], [2.234, 5.425, 18.662], [4.184, 1.466, 20.876], [7.686, 5.454, 22.459], [0.688, 1.465, 20.875], [9.436, 2.87, 21.36], [0.809, 2.742, 17.006], [5.937, 4.298, 22.89], [9.23, 0.355, 18.35], [4.185, 5.454, 22.461], [7.687, 1.466, 20.876], [5.821, 0.599, 15.509], [0.686, 5.453, 22.458], [9.436, 6.741, 22.833], [0.595, 1.63, 18.679], [4.186, 3.988, 21.072], [0.7, 7.811, 17.092], [9.436, 8.12, 21.364], [4.008, 10.402, 17.948], [4.189, 9.24, 21.069], [9.436, 1.49, 22.829], [5.104, 1.298, 13.86], [2.437, 8.12, 21.363], [4.24, 2.06, 18.425], [0.686, 0.204, 22.456], [9.442, 5.582, 18.028], [4.109, 6.035, 18.766], [4.347, 4.116, 18.077], [5.935, 9.548, 22.895], [2.234, 8.012, 19.248], [9.436, 4.3, 22.888], [2.412, 2.388, 19.206], [5.94, 4.233, 16.662], [7.784, 8.256, 17.308], [0.698, 6.582, 18.75], [5.937, 1.488, 22.828], [7.686, 3.988, 21.07], [5.933, 6.739, 22.835], [7.21, 6.976, 13.555], [0.494, 4.553, 13.171], [7.578, 0.074, 14.836], [1.057, 10.296, 17.984], [1.396, 1.57, 14.712], [6.168, 5.468, 12.552], [5.563, 7.465, 14.549], [1.614, 9.335, 8.941], [6.23, 5.677, 18.129], [0.095, 7.306, 10.523], [1.052, 7.549, 15.101], [2.095, 9.494, 15.481], [4.094, 7.611, 17.491], [10.099, 10.353, 15.405], [9.752, 5.831, 12.601], [3.627, 5.261, 14.116], [8.857, 7.26, 13.04]]}, "structure_after_r2SCAN": {"cell_angstrom": [10.5, 10.5, 28.0], "elements": "Si Si O O O Si O Si Si O O Si O O Si O O O O O O Si O O Si Si Si Si O O O Si O O O O Si O Si O O O O O Si O O O Si O O Si O Si O O Si O O O Si O Si O O O O O Si O Si O Hf O Hf O O O O O O O O O Hf Hf Hf Hf O O O O O O O Hf Hf Hf O O O O O Hf Hf O O O O Hf O Hf O O O Hf O Hf Hf O Hf O O Hf O O O O Hf Hf Hf O Hf O O O O O Hf O Hf O O O O Li O O O Li Li Li O Li Li O O O O W W", "tags": "11010011101110000100101101000010011000100000001101111100010111110011101111111111112121212122211211222122222122221212212212121221212111212111122211111111111111111", "positions_angstrom": [[1.423, 2.538, 15.11], [5.729, 7.546, 9.455], [6.332, 1.3, 5.105], [5.433, 3.405, 13.889], [5.314, 8.679, 8.313], [4.929, 1.329, 5.959], [7.335, 2.326, 12.504], [8.29, 5.238, 9.893], [1.353, 10.067, 14.355], [9.841, 3.925, 6.833], [9.172, 2.274, 10.632], [8.401, 1.411, 11.754], [3.001, 2.549, 10.139], [1.359, 10.039, 5.352], [8.41, 9.022, 7.3], [3.289, 8.158, 5.532], [5.456, 6.79, 6.329], [7.373, 5.247, 11.13], [3.045, 9.826, 7.545], [9.927, 9.384, 6.871], [4.497, 6.625, 9.912], [8.284, 3.799, 7.294], [3.127, 4.086, 12.326], [1.025, 9.584, 12.824], [10.483, 0.13, 5.997], [1.541, 10.058, 11.356], [7.74, 1.018, 5.88], [6.879, 6.454, 7.023], [4.402, 2.863, 6.039], [0.426, 1.409, 6.867], [0.146, 3.39, 14.544], [3.821, 6.833, 6.312], [3.861, 0.31, 5.269], [5.076, 2.078, 11.388], [8.516, 1.472, 15.297], [8.003, 7.577, 6.695], [0.567, 2.962, 7.259], [3.082, 6.84, 7.79], [0.241, 2.286, 10.316], [7.867, 2.301, 6.866], [8.279, 9.181, 8.892], [9.19, 0.723, 5.126], [6.716, 6.516, 8.642], [3.444, 5.372, 5.685], [4.472, 10.071, 8.318], [1.948, 3.514, 6.684], [9.789, 7.731, 14.679], [4.257, 0.169, 9.754], [2.856, 9.693, 5.915], [0.724, 0.726, 10.431], [9.506, 6.145, 9.547], [3.454, 5.786, 9.0], [8.986, 8.437, 11.481], [9.107, 0.352, 14.325], [8.104, 3.951, 8.886], [0.556, 2.949, 8.877], [3.469, 4.04, 6.635], [1.505, 8.818, 10.357], [7.447, 10.14, 6.662], [9.508, 0.923, 12.846], [5.741, 2.16, 12.85], [2.883, 0.412, 11.759], [2.422, 3.836, 10.963], [0.894, 3.371, 11.35], [3.98, 4.497, 8.14], [5.157, 0.792, 7.493], [2.351, 5.172, 10.008], [6.505, 8.314, 10.622], [3.819, 1.314, 10.811], [7.414, 4.981, 6.598], [7.902, 9.148, 10.494], [7.703, 0.156, 10.991], [7.913, 6.119, 18.218], [4.762, 5.969, 13.095], [7.892, 1.118, 18.262], [4.596, 5.123, 15.592], [5.609, 8.762, 15.272], [6.084, 1.7, 18.905], [2.243, 5.895, 14.202], [2.776, 3.333, 14.914], [7.734, 4.298, 15.138], [9.629, 2.112, 18.803], [2.596, 8.872, 22.417], [6.22, 7.298, 18.845], [2.594, 2.188, 20.892], [9.796, 8.538, 16.966], [6.093, 7.437, 20.897], [5.872, 8.478, 17.251], [4.344, 6.034, 20.411], [6.868, -0.269, 17.136], [9.595, 8.869, 22.422], [7.844, 8.556, 20.604], [2.593, 0.812, 22.364], [9.692, 7.374, 18.717], [5.316, 1.62, 16.1], [4.346, -0.477, 21.989], [2.705, 8.478, 17.103], [9.154, 3.433, 16.049], [2.594, 6.063, 22.367], [0.844, 8.556, 20.601], [0.847, 6.035, 20.41], [7.619, 2.794, 17.208], [0.844, 3.306, 20.599], [6.094, 2.189, 20.892], [7.845, -0.478, 21.99], [2.592, 3.621, 22.418], [7.843, 6.036, 20.411], [2.422, 4.841, 18.006], [4.343, 0.785, 20.408], [7.845, 4.772, 21.99], [0.847, 0.784, 20.406], [9.594, 2.188, 20.891], [0.796, 2.167, 16.58], [6.096, 3.617, 22.421], [9.388, -0.258, 17.871], [4.344, 4.772, 21.992], [7.846, 0.784, 20.407], [6.315, 0.055, 15.111], [0.845, 4.772, 21.989], [9.595, 6.059, 22.364], [0.737, 0.992, 18.259], [4.345, 3.306, 20.604], [0.916, 7.223, 16.694], [9.594, 7.438, 20.896], [4.202, 9.811, 17.569], [4.348, 8.559, 20.6], [9.594, 0.808, 22.36], [5.462, 0.709, 13.485], [2.596, 7.439, 20.894], [4.398, 1.448, 17.974], [0.845, -0.477, 21.988], [9.583, 4.979, 17.508], [4.296, 5.445, 18.158], [4.592, 3.47, 17.67], [6.094, 8.866, 22.426], [2.422, 7.343, 18.801], [9.595, 3.619, 22.419], [2.55, 1.764, 18.724], [5.982, 3.606, 16.04], [7.924, 7.654, 16.869], [0.884, 5.941, 18.275], [6.096, 0.806, 22.359], [7.845, 3.306, 20.602], [6.092, 6.058, 22.367], [7.39, 6.75, 13.569], [0.39, 4.475, 13.048], [7.935, -0.727, 14.113], [1.222, 9.691, 17.604], [1.744, 1.117, 14.368], [6.552, 5.077, 12.798], [5.61, 7.195, 14.273], [1.284, 9.637, 8.78], [6.366, 5.162, 17.503], [0.28, 7.182, 10.428], [1.208, 7.237, 14.805], [2.261, 8.989, 15.099], [4.287, 7.151, 17.006], [10.351, 10.098, 15.091], [9.879, 6.015, 12.579], [3.654, 4.909, 14.006], [8.96, 7.388, 13.13]]}, "run_times": ["melt and quench of 2 cells with the learned potential PET-MAD, 64 runs (161 atoms): 2,930 to 5,419 s each on 4 vCPUs (AMD EPYC, Intel Xeon).", "r²SCAN relaxation, 127 runs (161 atoms): 95 to 744 s each on 16 vCPUs (AMD EPYC, Intel Xeon).", "HSE06 single point, 4 runs (161 atoms): 447 to 603 s each on 16 vCPUs (AMD EPYC, Intel Xeon)."]}